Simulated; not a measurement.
{"formula": "Bi2ZnCoO6", "space_group": "R3", "property": "Bader charges", "method": {"name": "r²SCAN+U (U = 2.3 eV on Co), with Bader's analysis of the density", "program": "our DFT code", "known_error": "In our tests on over 100 crystals, our DFT code's and VASP's mean charges of an element differed by 0.01 e in the median, and by about 0.3 e at most, in perchlorates, where our DFT code's match a calculation with all the electrons."}, "notes": ["Sites are numbered by element in the order of the structure's list, and are given only where an element's atoms differ by 0.05 e or more.", "A Bader charge is not an oxidation state: in a salt it's usually smaller, and in an alloy it also counts how the atoms share the space.", "Our own script averages the atoms' charges, and gives any maximum of the density on a bond between two like atoms of a non-metal or metalloid to those atoms.", "The values leave out spin–orbit coupling.", "The remaining notes are on the crystal's structure and ground state.", "r²SCAN+U can choose the wrong magnetic order, or give one to a crystal that really has none."], "caution": "The crystal's structure or ground state is in some doubt; see the notes after the results.", "values": {"mean_charges_e": {"Bi": 2.04, "Zn": 1.38, "Co": 1.54, "O": -1.16}, "charges_of_unlike_sites_e": {"Bi1": 2.1, "Bi2": 1.97}, "mean_basin_volumes_Å3": {"Bi": 16.6, "Zn": 8.7, "Co": 7.2, "O": 11.6}}, "structure": {"cell": {"a": 5.473, "c": 13.743}, "sites": [["Bi", "3a", 0, 0, 0], ["Bi", "3a", 0, 0, 0.4871], ["Zn", "3a", 0, 0, 0.222], ["Co", "3a", 0, 0, 0.707], ["O", "9b", -0.0025, 0.4235, 0.4464], ["O", "9b", 0.091, 0.7245, 0.2866]], "relaxed_in": "r²SCAN+U (U = 2.3 eV on Co)", "starting_structure": "a calculated one from the Alexandria database"}, "ground_state": {"method": "r²SCAN+U", "program": "our DFT code", "energy_above_hull_meV_per_atom": 114, "magnetic_order": "antiferromagnetic"}, "notes_on_the_results": {"notes": ["The remaining notes are on the crystal's structure and ground state.", "Where a spin is spread over several atoms, as here, the gap in r²SCAN+U was mostly from a tenth to nearly all of HSE06's in our tests."]}, "run_times": {"this_property": ["Our DFT code, r²SCAN+U single point with Bader charges (20 atoms, 400 k-points, spin-polarised): 63 s on 16 vCPUs (AMD EPYC)."]}}